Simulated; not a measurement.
{"material": "amorphous Si₇₀Ge₁₆B₁₄ oxide", "family": "silicate glasses and oxynitrides", "design": {"base": "Si", "second": "Ge", "second_percent": 16, "third": "B", "third_percent": 14, "fourth": null, "fourth_percent": 0, "nitrogen": 0}, "nominal_atomic_percent": {"B": 4.78, "Ge": 5.46, "O": 65.87, "Si": 23.89}, "method": "One cell of this glass, which learned potentials quenched from the melt and DFT then relaxed. One cell's values scatter about the glass's. Springs kept the hot anions from pairing. So fast a quench leaves more disorder than a real glass has, and the composition may really crystallise or unmix. VASP then calculated the cells in r²SCAN+rVV10 at one k-point, without spin. A cell counts as relaxed if no force is over 0.15 eV/Å. A learned potential proposes how the ions follow a strain or a field, and directions in which it slides are pinned. That can leave one cell's modulus a fifth too high. The moduli are Voigt's averages, an upper bound. Neighbours are counted within 1.32 times the cation's usual distance to its three nearest anions, and their means are over the cations. The mean bond length averages each kind of bond's median. The formation energy is from the elements' crystals and molecules, whose runs had their own cutoff and k-meshes, with no correction. The electrons' responses are plain r²SCAN's. The spectrum is of independent electrons on a finer mesh, with the empty bands raised by HSE06's shift. Tauc's line is fitted where α is 30,000 to 100,000 per cm, and no gap is given where it ends well below the cells' lowest transitions. The index is at 633 nm, from ε∞ in a finite field, with that spectrum's dispersion.", "check_against_measurements": {"summary": "Against measurements on dense films and bulk glasses of oxides and oxynitrides, this method's mean error, and its root-mean-square error in a change, were: density 1% low and 5% (45 cases); Young's modulus 18% low and 21% (29 cases); index 1% high and 3% (34 cases); dielectric constant κ 3% low and 37% (76 cases); Tauc gap 13% low and 23% (31 cases, and 1 with no value). Over amorphous materials of all sorts, they were 1% high and 2% for 50 bond lengths, and 1% high and 13% for 53 coordination numbers. No formation energy or thermal conductivity was compared.", "properties": {"density": {"bar": "met", "least_change_taken_as_resolved": "12%"}, "Young's modulus": {"bar": "missed, with an error in a change of 21% (23% among films), against a bar of 11% and 64% for predicting no change", "least_change_taken_as_resolved": "26%"}, "refractive index": {"bar": "missed, with an error in a change of 4.1% among films, against a bar of 3.5% and 19% for predicting no change", "least_change_taken_as_resolved": "7%"}, "dielectric constant κ": {"bar": "missed, with an error in a change of 37% (45% among films), against a bar of 15% and 90% for predicting no change", "least_change_taken_as_resolved": "57%"}, "Tauc gap": {"bar": "missed, with an error in a change of 23%, against a bar of 9% and 39% for predicting no change", "least_change_taken_as_resolved": "26%"}, "mean bond length": {"bar": "missed, with an error in a change of 2.7% among films, against a bar of 2% and 22% for predicting no change", "least_change_taken_as_resolved": "4%"}, "mean coordination number": {"bar": "missed, with an error in a change of 13% (15% among films), against a bar of 10% and 69% for predicting no change", "least_change_taken_as_resolved": "17%"}}}, "atoms_in_the_cell": {"B": 4, "Ge": 6, "O": 66, "Si": 24}, "density_g_per_cm3": 2.354, "youngs_modulus_gpa": 53.234, "mean_coordination": 3.853, "mean_bond_length_angstrom": 1.619, "formation_energy_ev_per_atom": -2.696, "bulk_modulus_gpa": 29.847, "shear_modulus_gpa": 22.13, "failures": [], "structure_from_the_learned_potential": {"cubic_cell_side_angstrom": 11.646, "positions_angstrom": {"B": [[5.159, 8.921, 6.056], [3.419, 5.579, 2.823], [4.702, 7.916, 8.231], [2.182, 1.655, 6.091]], "Ge": [[11.1, 2.313, 6.427], [10.67, 9.639, 10.377], [0.749, 9.602, 5.717], [10.553, 5.155, 7.762], [0.112, 4.073, 11.509], [2.089, 6.822, 5.409]], "O": [[9.591, 3.125, 2.606], [8.151, 1.06, 3.177], [0.087, 4.0, 3.931], [10.104, 3.604, 11.19], [3.689, 6.769, 2.179], [0.388, 5.797, 11.465], [0.795, 11.255, 2.267], [11.316, 10.553, 0.039], [7.788, 7.192, 8.291], [4.163, 9.856, 6.204], [7.145, 3.173, 7.427], [2.468, 1.854, 7.399], [1.608, 9.944, 7.196], [0.687, 0.926, 9.252], [9.489, 8.695, 3.794], [5.233, 7.178, 9.227], [1.685, 10.508, 4.588], [0.539, 3.54, 1.436], [3.58, 11.253, 8.35], [5.382, 7.986, 7.034], [3.273, 0.11, 2.928], [8.388, 10.888, 5.022], [6.8, 1.329, 5.611], [0.885, 1.663, 5.66], [2.342, 5.384, 6.115], [0.062, 8.23, 10.221], [3.258, 7.751, 4.5], [5.152, 3.408, 5.733], [5.071, 1.679, 7.784], [3.54, 8.613, 8.417], [8.33, 1.927, 0.642], [9.184, 4.389, 8.482], [9.931, 6.481, 6.829], [9.703, 6.598, 10.677], [1.181, 3.294, 10.376], [8.932, 7.739, 1.29], [10.748, 10.097, 5.705], [1.162, 1.076, 0.141], [9.036, 9.136, 10.722], [9.881, 1.164, 10.212], [11.593, 5.892, 8.933], [4.827, 2.359, 3.384], [2.294, 9.165, 2.429], [6.724, 5.034, 9.303], [11.496, 3.912, 7.016], [10.604, 10.621, 8.942], [9.939, 2.495, 5.142], [7.216, 7.189, 10.876], [0.7, 7.853, 5.486], [6.812, 4.283, 3.958], [10.338, 1.248, 7.575], [5.998, 8.899, 4.992], [4.739, 9.153, 2.742], [7.271, 9.228, 2.657], [10.426, 0.876, 1.584], [2.222, 2.541, 3.104], [7.832, 2.785, 9.958], [7.508, 6.137, 5.856], [9.327, 4.973, 4.403], [7.704, 6.707, 3.313], [6.078, 11.251, 3.806], [8.595, 8.603, 6.258], [3.138, 1.632, 9.862], [3.202, 1.383, 5.225], [4.366, 4.932, 3.546], [2.119, 5.169, 2.794]], "Si": [[5.284, 3.744, 4.151], [10.778, 0.592, 8.986], [3.482, 8.183, 2.928], [9.058, 2.382, 10.913], [7.801, 5.506, 4.384], [0.08, 0.157, 0.955], [7.378, 0.369, 4.428], [3.618, 1.222, 8.348], [6.012, 9.663, 3.558], [3.195, 9.938, 7.529], [8.421, 7.099, 6.809], [3.406, 1.574, 3.626], [6.749, 6.641, 9.411], [9.105, 1.694, 2.041], [8.686, 7.67, 11.338], [10.15, 3.65, 4.013], [11.279, 6.667, 10.314], [7.697, 3.859, 8.769], [1.577, 1.722, 10.346], [6.015, 2.351, 6.628], [8.38, 8.068, 2.766], [1.257, 3.794, 2.837], [2.051, 10.667, 3.028], [9.305, 9.566, 5.177]]}}, "structure_relaxed_by_dft": {"cubic_cell_side_angstrom": 11.594, "positions_angstrom": {"B": [[5.126, 8.832, 6.014], [3.404, 5.566, 2.756], [4.681, 7.862, 8.212], [2.178, 1.624, 6.053]], "Ge": [[11.056, 2.297, 6.384], [10.621, 9.595, 10.342], [0.753, 9.541, 5.694], [10.534, 5.151, 7.717], [0.095, 4.051, 11.463], [2.077, 6.739, 5.326]], "O": [[9.497, 3.157, 2.59], [8.085, 1.066, 3.157], [0.077, 3.98, 3.921], [10.026, 3.598, 11.159], [3.664, 6.734, 2.064], [0.405, 5.773, 11.441], [0.745, 11.225, 2.309], [11.255, 10.505, 0.064], [7.762, 7.185, 8.315], [4.131, 9.772, 6.161], [7.115, 3.229, 7.34], [2.456, 1.863, 7.361], [1.595, 9.906, 7.176], [0.705, 0.864, 9.213], [9.458, 8.669, 3.815], [5.213, 7.145, 9.224], [1.721, 10.408, 4.56], [0.547, 3.502, 1.43], [3.594, 11.219, 8.288], [5.342, 7.897, 6.997], [3.256, 0.105, 2.873], [8.341, 10.869, 5.019], [6.743, 1.358, 5.577], [0.878, 1.61, 5.619], [2.371, 5.299, 6.027], [0.086, 8.203, 10.181], [3.223, 7.684, 4.393], [5.075, 3.428, 5.699], [5.058, 1.717, 7.763], [3.532, 8.582, 8.402], [8.249, 1.922, 0.626], [9.167, 4.382, 8.44], [9.91, 6.514, 6.837], [9.679, 6.567, 10.625], [1.129, 3.261, 10.305], [8.95, 7.683, 1.319], [10.71, 10.079, 5.699], [1.165, 1.066, 0.16], [8.991, 9.095, 10.709], [9.875, 1.146, 10.2], [11.588, 5.847, 8.903], [4.83, 2.341, 3.359], [2.265, 9.13, 2.336], [6.714, 5.001, 9.298], [11.459, 3.908, 6.939], [10.527, 10.554, 8.889], [9.88, 2.459, 5.104], [7.188, 7.133, 10.894], [0.696, 7.789, 5.474], [6.794, 4.271, 3.975], [10.287, 1.26, 7.555], [5.956, 8.815, 4.94], [4.714, 9.112, 2.684], [7.255, 9.199, 2.633], [10.36, 0.914, 1.577], [2.233, 2.546, 3.111], [7.813, 2.717, 9.844], [7.479, 6.123, 5.884], [9.299, 4.97, 4.437], [7.668, 6.695, 3.335], [6.027, 11.195, 3.801], [8.534, 8.609, 6.277], [3.132, 1.632, 9.833], [3.204, 1.331, 5.199], [4.367, 4.921, 3.458], [2.093, 5.174, 2.804]], "Si": [[5.256, 3.743, 4.114], [10.735, 0.571, 8.946], [3.452, 8.141, 2.826], [9.008, 2.358, 10.854], [7.77, 5.498, 4.411], [0.063, 0.171, 0.973], [7.322, 0.383, 4.412], [3.609, 1.239, 8.316], [5.976, 9.61, 3.52], [3.184, 9.893, 7.5], [8.386, 7.102, 6.828], [3.41, 1.552, 3.6], [6.725, 6.606, 9.422], [9.029, 1.715, 2.026], [8.666, 7.622, 11.321], [10.088, 3.642, 4.001], [11.262, 6.637, 10.274], [7.68, 3.846, 8.707], [1.567, 1.699, 10.305], [5.969, 2.389, 6.587], [8.365, 8.04, 2.776], [1.254, 3.782, 2.835], [2.035, 10.611, 2.993], [9.261, 9.553, 5.189]]}}, "run_times": ["melt and quench on the learned potential PET-MAD-S 1.6 (with VASP's single points, to correct its pressure), 6 runs (97 to 102 atoms): 5,038 to 7,028 s each on 4 vCPUs (AMD EPYC).", "r²SCAN+rVV10 relaxation in VASP, 6 runs (97 to 102 atoms): 677 to 1,105 s each on 16 vCPUs (AMD EPYC).", "r²SCAN response to a field in VASP, 4 runs (100 to 102 atoms): 1,032 to 1,607 s each on 16 vCPUs (AMD EPYC, Intel Xeon).", "r²SCAN+rVV10 force constants in VASP, 4 runs (100 to 102 atoms): 1,064 to 1,229 s each on 16 vCPUs (AMD EPYC, Intel Xeon).", "r²SCAN+rVV10 elastic constants in VASP, 6 runs (97 to 102 atoms): 1,306 to 2,094 s each on 16 vCPUs (AMD EPYC, Intel Xeon).", "HSE06 levels in VASP, 4 runs (100 to 102 atoms): 171 to 198 s each on 16 vCPUs (AMD EPYC, Intel Xeon).", "r²SCAN optical spectrum in VASP, 4 runs (100 to 102 atoms): 486 to 732 s each on 16 vCPUs (AMD EPYC, Intel Xeon).", "r²SCAN response to a field in VASP (again, by damped steps, as the Born charges had missed their sum rule), 2 runs (102 atoms): 1,187 to 1,789 s each on 16 vCPUs (Intel Xeon)."]}